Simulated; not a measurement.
{"material": "amorphous Al₀.₇Zr₀.₃O₁N₀.₄₃ on GaN", "family": "amorphous insulators on GaN and silicon carbide", "design": {"channel": "GaN", "host": "Al", "guest": "Zr", "share": 0.3, "nitrogen": 0.3}, "what": "one periodic stack of amorphous Al₀.₇Zr₀.₃O₁N₀.₄₃ and GaN(0001), with two interfaces", "formula": "Al37Ga120Zr16H18N145O59", "method": "Quenched from the melt with the learned potential PET-MAD, and partly relaxed in r²SCAN with the channel's inner planes held. The barriers use this stack's line-up, HSE06 edges for the channel, and dielectric-dependent PBE0 edges for the vibrating glass. The channel is two mirrored halves, whose backs are capped with hydrogen and face each other across a gap.", "check_against_measurements": {"summary": "Barriers for holes were compared with 18 photoemission values from three groups, mostly of simple oxides on GaN. A change of insulator within one group's values was 0.63 eV off, against 1.03 eV for predicting no change, but among the metal oxides alone it was hardly better than predicting no change. Barriers for electrons failed the same check (1.6 eV off, no better than no change), and oxynitrides, the interface's own dipole and the other properties are unchecked.", "properties": {"barrier for holes": {"bar": "missed, with an error in a change of 0.63 eV, where 0.5 was allowed and predicting no change gives 1.03", "least_change_taken_as_resolved": "0.65 eV"}}, "failed": {"barrier for electrons": "an error in a change of 1.63 eV, against a bar of 0.50 and 1.60 for predicting no change"}}, "known_limit": "Against 12 measured cases on GaN and SiC, ten of this method's conduction edges were within about 0.8 eV, as often high as low. MgO's was about 3 eV too low, and that of an oxide of Al and Ti 1.5 eV too high. So a change in the barrier for electrons between insulators was no better than predicting none.", "caveats": ["By our own rule, a cell is partly crystallised if its cations' strongest Bragg peak is over half a perfect crystal's. Glassy ones have 0.15 to 0.4 of it, and some lie between.", "The hybrid's gaps of these glasses can miss those of real films by about 2 eV either way. Silica's is 9.9 eV against a measured 8.9 (Afanas'ev and Stesmans, 2000), and MgO's barriers on GaN are 2.3 eV for holes and 0.1 for electrons, against a measured 1.2 and 2.8 (Supardan and colleagues, 2019)."], "against_photoemission": "This very pair wasn't compared. In the check's Al₂O₃ on GaN, the insulator's conduction edge over the channel's valence edge is 0.13 eV above the median of 3 series of measurements (whose values span 0.8 eV), and the barrier for holes is within 0.1 eV of the median of 2 series of measurements (whose values span 0.8 eV). Nitrogen moves the valence edge, and this design may miss by another amount.", "quench_ps": 13.8, "partly_crystallised": false, "strongest_bragg_peak_of_the_cations": 0.271, "barriers_ev": {"electrons": 1.407, "holes": 0.437}, "r2scan_gap_at_one_k_point_ev": 1.639, "largest_force_left_ev_angstrom": 0.09, "structure_from_learned_potential": {"lattice_angstrom": [[9.567, 5.524, 0.0], [-9.567, 5.524, 0.0], [0.0, 0.0, 46.371]], "sites_fractional": [["Ga", 0.001, 0.4985, 0.6002], ["Ga", 0.1626, 0.8288, 0.6048], ["Ga", 0.0036, 0.0005, 0.6041], ["Ga", 0.1722, 0.3382, 0.6059], ["Ga", 0.3383, 0.6683, 0.6012], ["Ga", 0.3308, 0.163, 0.605], ["Ga", 0.4985, 0.4984, 0.6089], ["Ga", 0.6678, 0.8327, 0.6041], ["Ga", 0.5004, 0.999, 0.6043], ["Ga", 0.6689, 0.3347, 0.6083], ["Ga", 0.8316, 0.6627, 0.6069], ["Ga", 0.8377, 0.1676, 0.6034], ["N", 0.1691, 0.6667, 0.5896], ["N", 0.3313, 0.997, 0.5908], ["N", 0.1681, 0.1704, 0.5916], ["N", 0.3364, 0.4994, 0.5912], ["N", 0.5044, 0.8352, 0.5897], ["N", 0.5006, 0.3309, 0.5931], ["N", 0.6651, 0.6639, 0.5923], ["N", 0.8352, 0.9986, 0.591], ["N", 0.6692, 0.1687, 0.5921], ["N", 0.8317, 0.4969, 0.5907], ["N", 0.9975, 0.8308, 0.5913], ["N", 0.0056, 0.3329, 0.5903], ["Ga", 0.1672, 0.6677, 0.548], ["Ga", 0.3329, 0.9997, 0.549], ["Ga", 0.1672, 0.1675, 0.5492], ["Ga", 0.3343, 0.4989, 0.5491], ["Ga", 0.5013, 0.8344, 0.5481], ["Ga", 0.5006, 0.3334, 0.5503], ["Ga", 0.6662, 0.6656, 0.5499], ["Ga", 0.8334, 0.9994, 0.5488], ["Ga", 0.6669, 0.1679, 0.5495], ["Ga", 0.8316, 0.4994, 0.5489], ["Ga", 0.9992, 0.8323, 0.5492], ["Ga", 0.0013, 0.3328, 0.5483], ["N", 0.0, 0.5, 0.5353], ["N", 0.1667, 0.8333, 0.5353], ["N", 0.0, 0.0, 0.5353], ["N", 0.1667, 0.3333, 0.5353], ["N", 0.3333, 0.6667, 0.5353], ["N", 0.3333, 0.1667, 0.5353], ["N", 0.5, 0.5, 0.5353], ["N", 0.6667, 0.8333, 0.5353], ["N", 0.5, 0.0, 0.5353], ["N", 0.6667, 0.3333, 0.5353], ["N", 0.8333, 0.6667, 0.5353], ["N", 0.8333, 0.1667, 0.5353], ["Ga", 0.0, 0.5, 0.4931], ["Ga", 0.1667, 0.8333, 0.4931], ["Ga", 0.0, 0.0, 0.4931], ["Ga", 0.1667, 0.3333, 0.4931], ["Ga", 0.3333, 0.6667, 0.4931], ["Ga", 0.3333, 0.1667, 0.4931], ["Ga", 0.5, 0.5, 0.4931], ["Ga", 0.6667, 0.8333, 0.4931], ["Ga", 0.5, 0.0, 0.4931], ["Ga", 0.6667, 0.3333, 0.4931], ["Ga", 0.8333, 0.6667, 0.4931], ["Ga", 0.8333, 0.1667, 0.4931], ["N", 0.1667, 0.6667, 0.4792], ["N", 0.3333, 1.0, 0.4792], ["N", 0.1667, 0.1667, 0.4792], ["N", 0.3333, 0.5, 0.4792], ["N", 0.5, 0.8333, 0.4792], ["N", 0.5, 0.3333, 0.4792], ["N", 0.6667, 0.6667, 0.4792], ["N", 0.8333, 1.0, 0.4792], ["N", 0.6667, 0.1667, 0.4792], ["N", 0.8333, 0.5, 0.4792], ["N", 0.0, 0.8333, 0.4792], ["N", 1.0, 0.3333, 0.4792], ["Ga", 0.1667, 0.6667, 0.437], ["Ga", 0.3333, 1.0, 0.437], ["Ga", 0.1667, 0.1667, 0.437], ["Ga", 0.3333, 0.5, 0.437], ["Ga", 0.5, 0.8333, 0.437], ["Ga", 0.5, 0.3333, 0.437], ["Ga", 0.6667, 0.6667, 0.437], ["Ga", 0.8333, 1.0, 0.437], ["Ga", 0.6667, 0.1667, 0.437], ["Ga", 0.8333, 0.5, 0.437], ["Ga", 0.0, 0.8333, 0.437], ["Ga", 1.0, 0.3333, 0.437], ["N", 0.0, 0.5, 0.4232], ["N", 0.1667, 0.8333, 0.4232], ["N", 0.0, 0.0, 0.4232], ["N", 0.1667, 0.3333, 0.4232], ["N", 0.3333, 0.6667, 0.4232], ["N", 0.3333, 0.1667, 0.4232], ["N", 0.5, 0.5, 0.4232], ["N", 0.6667, 0.8333, 0.4232], ["N", 0.5, 0.0, 0.4232], ["N", 0.6667, 0.3333, 0.4232], ["N", 0.8333, 0.6667, 0.4232], ["N", 0.8333, 0.1667, 0.4232], ["Ga", 0.0, 0.5, 0.381], ["Ga", 0.1667, 0.8333, 0.381], ["Ga", 0.0, 0.0, 0.381], ["Ga", 0.1667, 0.3333, 0.381], ["Ga", 0.3333, 0.6667, 0.381], ["Ga", 0.3333, 0.1667, 0.381], ["Ga", 0.5, 0.5, 0.381], ["Ga", 0.6667, 0.8333, 0.381], ["Ga", 0.5, 0.0, 0.381], ["Ga", 0.6667, 0.3333, 0.381], ["Ga", 0.8333, 0.6667, 0.381], ["Ga", 0.8333, 0.1667, 0.381], ["N", 0.1667, 0.6667, 0.3672], ["N", 0.3333, 1.0, 0.3672], ["N", 0.1667, 0.1667, 0.3672], ["N", 0.3333, 0.5, 0.3672], ["N", 0.5, 0.8333, 0.3672], ["N", 0.5, 0.3333, 0.3672], ["N", 0.6667, 0.6667, 0.3672], ["N", 0.8333, 1.0, 0.3672], ["N", 0.6667, 0.1667, 0.3672], ["N", 0.8333, 0.5, 0.3672], ["N", 0.0, 0.8333, 0.3672], ["N", 1.0, 0.3333, 0.3672], ["H", 0.3333, 1.0, 0.3452], ["H", 0.1667, 0.1667, 0.3452], ["H", 0.3333, 0.5, 0.3452], ["H", 0.5, 0.8333, 0.3452], ["H", 0.6667, 0.6667, 0.3452], ["H", 0.6667, 0.1667, 0.3452], ["H", 0.8333, 0.5, 0.3452], ["H", 0.0, 0.8333, 0.3452], ["H", 1.0, 0.3333, 0.3452], ["Ga", 0.0036, 0.5096, 0.9979], ["Ga", 0.1644, 0.8375, 0.0012], ["Ga", 0.0052, 0.0097, 0.998], ["Ga", 0.1722, 0.3428, 0.9985], ["Ga", 0.3377, 0.6755, 0.9998], ["Ga", 0.3397, 0.1733, 0.0023], ["Ga", 0.5053, 0.5029, 0.0009], ["Ga", 0.6693, 0.837, 0.0036], ["Ga", 0.5079, 0.0018, 0.0005], ["Ga", 0.6768, 0.3362, 0.9981], ["Ga", 0.8336, 0.6697, 0.0003], ["Ga", 0.8384, 0.168, 0.9986], ["N", 0.1674, 0.6712, 0.0138], ["N", 0.3353, 0.002, 0.0136], ["N", 0.1718, 0.1749, 0.0137], ["N", 0.3399, 0.5082, 0.0134], ["N", 0.5007, 0.8354, 0.0156], ["N", 0.5109, 0.3386, 0.0145], ["N", 0.6694, 0.6682, 0.0144], ["N", 0.8399, 0.0062, 0.0143], ["N", 0.6745, 0.1714, 0.0137], ["N", 0.8374, 0.5042, 0.0133], ["N", 0.9984, 0.839, 0.0131], ["N", 0.003, 0.3407, 0.0118], ["Ga", 0.1664, 0.6665, 0.0559], ["Ga", 0.3338, 0.0001, 0.056], ["Ga", 0.1669, 0.1677, 0.0557], ["Ga", 0.3341, 0.5011, 0.0557], ["Ga", 0.4992, 0.8333, 0.0568], ["Ga", 0.5023, 0.3342, 0.0562], ["Ga", 0.667, 0.6663, 0.0565], ["Ga", 0.8353, 0.002, 0.0561], ["Ga", 0.6682, 0.1677, 0.0557], ["Ga", 0.8338, 0.4998, 0.0556], ["Ga", 0.9995, 0.8346, 0.0557], ["Ga", 0.0003, 0.3344, 0.0549], ["N", 0.0, 0.5, 0.0698], ["N", 0.1667, 0.8333, 0.0698], ["N", 0.0, 0.0, 0.0698], ["N", 0.1667, 0.3333, 0.0698], ["N", 0.3333, 0.6667, 0.0698], ["N", 0.3333, 0.1667, 0.0698], ["N", 0.5, 0.5, 0.0698], ["N", 0.6667, 0.8333, 0.0698], ["N", 0.5, 0.0, 0.0698], ["N", 0.6667, 0.3333, 0.0698], ["N", 0.8333, 0.6667, 0.0698], ["N", 0.8333, 0.1667, 0.0698], ["Ga", 0.0, 0.5, 0.112], ["Ga", 0.1667, 0.8333, 0.112], ["Ga", 0.0, 0.0, 0.112], ["Ga", 0.1667, 0.3333, 0.112], ["Ga", 0.3333, 0.6667, 0.112], ["Ga", 0.3333, 0.1667, 0.112], ["Ga", 0.5, 0.5, 0.112], ["Ga", 0.6667, 0.8333, 0.112], ["Ga", 0.5, 0.0, 0.112], ["Ga", 0.6667, 0.3333, 0.112], ["Ga", 0.8333, 0.6667, 0.112], ["Ga", 0.8333, 0.1667, 0.112], ["N", 0.1667, 0.6667, 0.1258], ["N", 0.3333, 1.0, 0.1258], ["N", 0.1667, 0.1667, 0.1258], ["N", 0.3333, 0.5, 0.1258], ["N", 0.5, 0.8333, 0.1258], ["N", 0.5, 0.3333, 0.1258], ["N", 0.6667, 0.6667, 0.1258], ["N", 0.8333, 1.0, 0.1258], ["N", 0.6667, 0.1667, 0.1258], ["N", 0.8333, 0.5, 0.1258], ["N", 0.0, 0.8333, 0.1258], ["N", 1.0, 0.3333, 0.1258], ["Ga", 0.1667, 0.6667, 0.168], ["Ga", 0.3333, 1.0, 0.168], ["Ga", 0.1667, 0.1667, 0.168], ["Ga", 0.3333, 0.5, 0.168], ["Ga", 0.5, 0.8333, 0.168], ["Ga", 0.5, 0.3333, 0.168], ["Ga", 0.6667, 0.6667, 0.168], ["Ga", 0.8333, 1.0, 0.168], ["Ga", 0.6667, 0.1667, 0.168], ["Ga", 0.8333, 0.5, 0.168], ["Ga", 0.0, 0.8333, 0.168], ["Ga", 1.0, 0.3333, 0.168], ["N", 0.0, 0.5, 0.1818], ["N", 0.1667, 0.8333, 0.1818], ["N", 0.0, 0.0, 0.1818], ["N", 0.1667, 0.3333, 0.1818], ["N", 0.3333, 0.6667, 0.1818], ["N", 0.3333, 0.1667, 0.1818], ["N", 0.5, 0.5, 0.1818], ["N", 0.6667, 0.8333, 0.1818], ["N", 0.5, 0.0, 0.1818], ["N", 0.6667, 0.3333, 0.1818], ["N", 0.8333, 0.6667, 0.1818], ["N", 0.8333, 0.1667, 0.1818], ["Ga", 0.0, 0.5, 0.224], ["Ga", 0.1667, 0.8333, 0.224], ["Ga", 0.0, 0.0, 0.224], ["Ga", 0.1667, 0.3333, 0.224], ["Ga", 0.3333, 0.6667, 0.224], ["Ga", 0.3333, 0.1667, 0.224], ["Ga", 0.5, 0.5, 0.224], ["Ga", 0.6667, 0.8333, 0.224], ["Ga", 0.5, 0.0, 0.224], ["Ga", 0.6667, 0.3333, 0.224], ["Ga", 0.8333, 0.6667, 0.224], ["Ga", 0.8333, 0.1667, 0.224], ["N", 0.1667, 0.6667, 0.2378], ["N", 0.3333, 1.0, 0.2378], ["N", 0.1667, 0.1667, 0.2378], ["N", 0.3333, 0.5, 0.2378], ["N", 0.5, 0.8333, 0.2378], ["N", 0.5, 0.3333, 0.2378], ["N", 0.6667, 0.6667, 0.2378], ["N", 0.8333, 1.0, 0.2378], ["N", 0.6667, 0.1667, 0.2378], ["N", 0.8333, 0.5, 0.2378], ["N", 0.0, 0.8333, 0.2378], ["N", 1.0, 0.3333, 0.2378], ["H", 0.3333, 1.0, 0.2598], ["H", 0.1667, 0.1667, 0.2598], ["H", 0.3333, 0.5, 0.2598], ["H", 0.5, 0.8333, 0.2598], ["H", 0.6667, 0.6667, 0.2598], ["H", 0.6667, 0.1667, 0.2598], ["H", 0.8333, 0.5, 0.2598], ["H", 0.0, 0.8333, 0.2598], ["H", 1.0, 0.3333, 0.2598], ["Al", 0.0084, 0.3028, 0.6648], ["Zr", 0.5888, 0.3885, 0.8435], ["Al", 0.1102, 0.8013, 0.8854], ["O", 0.1893, 0.4845, 0.7974], ["Zr", 0.0902, 0.2773, 0.8131], ["O", 0.1259, 0.9464, 0.6902], ["O", 0.6214, 0.7139, 0.7318], ["O", 0.6571, 0.8572, 0.6449], ["O", 0.1784, 0.5991, 0.689], ["Al", 0.7631, 0.7033, 0.7173], ["N", 0.8567, 0.4317, 0.7404], ["Zr", 0.3427, 0.4291, 0.8766], ["Zr", 0.7462, 0.6962, 0.8882], ["O", 0.4114, 0.7498, 0.7471], ["O", 0.7217, 0.07, 0.6904], ["O", 0.9031, 0.18, 0.8489], ["O", 0.3614, 0.7661, 0.8513], ["N", 0.5177, 0.0124, 0.9604], ["Zr", 0.7305, 0.9512, 0.7896], ["N", 0.2299, 0.2416, 0.7857], ["O", 0.787, 0.7639, 0.7965], ["Al", 0.3473, 0.3429, 0.9471], ["Al", 0.6853, 0.4053, 0.7299], ["Al", 0.3064, 0.6471, 0.7161], ["N", 0.663, 0.0534, 0.8128], ["Al", 0.2472, 0.0885, 0.8427], ["O", 0.0028, 0.2965, 0.7424], ["Al", 0.8747, 0.4921, 0.6611], ["O", 0.3148, 0.7006, 0.9605], ["N", 0.2984, 0.2484, 0.6963], ["Zr", 0.0477, 0.183, 0.9296], ["Zr", 0.674, 0.9538, 0.9335], ["O", 0.4035, 0.0481, 0.689], ["N", 0.2005, 0.3721, 0.9581], ["O", 0.9065, 0.412, 0.85], ["O", 0.781, 0.5824, 0.8487], ["O", 0.1389, 0.8317, 0.9599], ["O", 0.0212, 0.5006, 0.641], ["O", 0.1474, 0.5847, 0.7401], ["O", 0.5573, 0.5818, 0.8583], ["N", 0.9466, 0.6025, 0.7968], ["O", 0.3407, 0.6854, 0.6417], ["O", 0.3333, 0.0227, 0.7534], ["N", 0.7009, 0.0032, 0.7479], ["O", 0.3752, 0.205, 0.9628], ["Al", 0.0108, 0.5254, 0.7123], ["Al", 0.4996, 0.5249, 0.7293], ["N", 0.8312, 0.6369, 0.6471], ["O", 0.5306, 0.4515, 0.8093], ["Al", 0.2582, 0.8103, 0.8322], ["N", 0.9951, 0.354, 0.9117], ["O", 0.3471, 0.5025, 0.7074], ["Al", 0.794, 0.2382, 0.8263], ["O", 0.5108, 0.3638, 0.7489], ["Zr", 0.0034, 0.4831, 0.7742], ["Al", 0.5298, 0.0928, 0.8252], ["Al", 0.5744, 0.8475, 0.7286], ["O", 0.6524, 0.2844, 0.8171], ["Al", 0.9209, 0.7415, 0.7821], ["Zr", 0.1434, 0.2558, 0.7257], ["O", 0.0057, 0.5388, 0.9562], ["Al", 0.2629, 0.9287, 0.7844], ["O", 0.9251, 0.3062, 0.7988], ["Al", 0.0891, 0.0623, 0.78], ["O", 0.0195, 0.045, 0.9592], ["O", 0.6521, 0.5097, 0.9077], ["O", 0.5153, 0.4816, 0.96], ["O", 0.9599, 0.626, 0.6902], ["Al", 0.1756, 0.6551, 0.6544], ["Al", 0.3413, 0.408, 0.6724], ["Zr", 0.839, 0.992, 0.6696], ["Al", 0.512, 0.1722, 0.9481], ["N", 0.0222, 0.1706, 0.6897], ["N", 0.6172, 0.227, 0.7159], ["Al", 0.9308, 0.5771, 0.8359], ["N", 0.3323, 0.0045, 0.8211], ["O", 0.6613, 0.843, 0.9653], ["Al", 0.5462, 0.0716, 0.8942], ["Al", 0.6709, 0.6977, 0.8271], ["N", 0.3355, 0.5706, 0.9025], ["Al", 0.651, 0.5091, 0.6641], ["O", 0.7067, 0.1476, 0.9122], ["O", 0.9519, 0.7313, 0.9059], ["O", 0.0051, 0.0033, 0.6447], ["N", 0.1533, 0.8063, 0.6464], ["N", 0.8629, 0.8448, 0.6925], ["Zr", 0.325, 0.8759, 0.9399], ["Al", 0.9918, 0.3393, 0.8718], ["Zr", 0.1817, 0.5264, 0.9327], ["O", 0.4068, 0.5134, 0.7627], ["Al", 0.4921, 0.8291, 0.658], ["O", 0.2646, 0.7719, 0.7945], ["O", 0.7962, 0.8478, 0.8517], ["Al", 0.414, 0.3749, 0.7808], ["N", 0.6879, 0.3518, 0.6511], ["N", 0.4805, 0.9838, 0.6449], ["N", 0.2679, 0.2712, 0.9113], ["O", 0.4691, 0.7956, 0.6957], ["O", 0.0901, 0.0947, 0.8376], ["O", 0.2835, 0.1113, 0.644], ["Al", 0.3094, 0.9725, 0.6573], ["Al", 0.6708, 0.4928, 0.9445], ["Zr", 0.7978, 0.1999, 0.7285], ["O", 0.0795, 0.0588, 0.7411], ["O", 0.9609, 0.0666, 0.8952], ["O", 0.4953, 0.8919, 0.9049], ["O", 0.9443, 0.0739, 0.7924], ["N", 0.3849, 0.2574, 0.8597], ["O", 0.1944, 0.9856, 0.8765], ["Al", 0.8255, 0.2894, 0.9346], ["O", 0.8499, 0.1674, 0.9572], ["Al", 0.9846, 0.78, 0.6681], ["O", 0.555, 0.7456, 0.8064], ["Zr", 0.6126, 0.1579, 0.6732], ["Zr", 0.3699, 0.6566, 0.7863], ["Al", 0.9273, 0.0294, 0.8583], ["Zr", 0.4041, 0.1601, 0.7225], ["Al", 0.157, 0.1096, 0.6709], ["O", 0.7027, 0.8174, 0.9096], ["O", 0.0889, 0.9036, 0.786], ["O", 0.8251, 0.6435, 0.9592], ["N", 0.4912, 0.4892, 0.6492], ["Al", 0.3582, 0.7347, 0.8878], ["O", 0.9084, 0.7613, 0.7428], ["N", 0.2068, 0.737, 0.907], ["O", 0.9198, 0.3693, 0.6875], ["Al", 0.3186, 0.1506, 0.8949], ["N", 0.6518, 0.5218, 0.7057], ["O", 0.1607, 0.3788, 0.8551], ["O", 0.5739, 0.1441, 0.8611], ["Al", 0.9896, 0.6876, 0.9422], ["O", 0.1807, 0.354, 0.6485], ["O", 0.8707, 0.178, 0.6427], ["N", 0.6867, 0.3344, 0.9544], ["N", 0.4152, 0.088, 0.9151], ["Al", 0.0079, 0.9107, 0.7194], ["O", 0.0881, 0.7298, 0.8496]]}, "structure_after_r2scan": {"lattice_angstrom": [[9.567, 5.524, 0.0], [-9.567, 5.524, 0.0], [0.0, 0.0, 46.371]], "sites_fractional": [["Ga", 0.9965, 0.495, 0.6004], ["Ga", 0.1571, 0.8244, 0.6051], ["Ga", 0.9984, 0.9959, 0.6047], ["Ga", 0.1673, 0.3347, 0.6062], ["Ga", 0.3334, 0.6646, 0.6014], ["Ga", 0.3258, 0.1588, 0.6055], ["Ga", 0.493, 0.4938, 0.609], ["Ga", 0.663, 0.8289, 0.6042], ["Ga", 0.4962, 0.9952, 0.6044], ["Ga", 0.6644, 0.3307, 0.6086], ["Ga", 0.8265, 0.6581, 0.6072], ["Ga", 0.8337, 0.1637, 0.6035], ["N", 0.1647, 0.6633, 0.5897], ["N", 0.3267, 0.9935, 0.591], ["N", 0.1633, 0.1666, 0.592], ["N", 0.3317, 0.496, 0.5913], ["N", 0.4998, 0.8314, 0.5898], ["N", 0.496, 0.3266, 0.5932], ["N", 0.6607, 0.6604, 0.5925], ["N", 0.8312, 0.9949, 0.5911], ["N", 0.6654, 0.1652, 0.5922], ["N", 0.8277, 0.4933, 0.5908], ["N", 0.993, 0.8272, 0.5914], ["N", 0.0015, 0.3296, 0.5904], ["Ga", 0.1668, 0.6674, 0.5481], ["Ga", 0.3323, 0.9993, 0.5492], ["Ga", 0.1665, 0.167, 0.5495], ["Ga", 0.3338, 0.4986, 0.5492], ["Ga", 0.5008, 0.8339, 0.5482], ["Ga", 0.5, 0.3327, 0.5505], ["Ga", 0.6657, 0.6652, 0.5501], ["Ga", 0.8331, 0.9989, 0.549], ["Ga", 0.6663, 0.1676, 0.5497], ["Ga", 0.831, 0.4991, 0.549], ["Ga", 0.9986, 0.8319, 0.5494], ["Ga", 0.001, 0.3325, 0.5485], ["N", 0.0, 0.5, 0.5353], ["N", 0.1667, 0.8333, 0.5353], ["N", 0.0, 0.0, 0.5353], ["N", 0.1667, 0.3333, 0.5353], ["N", 0.3333, 0.6667, 0.5353], ["N", 0.3333, 0.1667, 0.5353], ["N", 0.5, 0.5, 0.5353], ["N", 0.6667, 0.8333, 0.5353], ["N", 0.5, 0.0, 0.5353], ["N", 0.6667, 0.3333, 0.5353], ["N", 0.8333, 0.6667, 0.5353], ["N", 0.8333, 0.1667, 0.5353], ["Ga", 0.0, 0.5, 0.4931], ["Ga", 0.1667, 0.8333, 0.4931], ["Ga", 0.0, 0.0, 0.4931], ["Ga", 0.1667, 0.3333, 0.4931], ["Ga", 0.3333, 0.6667, 0.4931], ["Ga", 0.3333, 0.1667, 0.4931], ["Ga", 0.5, 0.5, 0.4931], ["Ga", 0.6667, 0.8333, 0.4931], ["Ga", 0.5, 0.0, 0.4931], ["Ga", 0.6667, 0.3333, 0.4931], ["Ga", 0.8333, 0.6667, 0.4931], ["Ga", 0.8333, 0.1667, 0.4931], ["N", 0.1667, 0.6667, 0.4792], ["N", 0.3333, 1.0, 0.4792], ["N", 0.1667, 0.1667, 0.4792], ["N", 0.3333, 0.5, 0.4792], ["N", 0.5, 0.8333, 0.4792], ["N", 0.5, 0.3333, 0.4792], ["N", 0.6667, 0.6667, 0.4792], ["N", 0.8333, 1.0, 0.4792], ["N", 0.6667, 0.1667, 0.4792], ["N", 0.8333, 0.5, 0.4792], ["N", 0.0, 0.8333, 0.4792], ["N", 1.0, 0.3333, 0.4792], ["Ga", 0.1667, 0.6667, 0.437], ["Ga", 0.3333, 1.0, 0.437], ["Ga", 0.1667, 0.1667, 0.437], ["Ga", 0.3333, 0.5, 0.437], ["Ga", 0.5, 0.8333, 0.437], ["Ga", 0.5, 0.3333, 0.437], ["Ga", 0.6667, 0.6667, 0.437], ["Ga", 0.8333, 1.0, 0.437], ["Ga", 0.6667, 0.1667, 0.437], ["Ga", 0.8333, 0.5, 0.437], ["Ga", 0.0, 0.8333, 0.437], ["Ga", 1.0, 0.3333, 0.437], ["N", 0.0, 0.5, 0.4232], ["N", 0.1667, 0.8333, 0.4232], ["N", 0.0, 0.0, 0.4232], ["N", 0.1667, 0.3333, 0.4232], ["N", 0.3333, 0.6667, 0.4232], ["N", 0.3333, 0.1667, 0.4232], ["N", 0.5, 0.5, 0.4232], ["N", 0.6667, 0.8333, 0.4232], ["N", 0.5, 0.0, 0.4232], ["N", 0.6667, 0.3333, 0.4232], ["N", 0.8333, 0.6667, 0.4232], ["N", 0.8333, 0.1667, 0.4232], ["Ga", 0.0, 0.5, 0.381], ["Ga", 0.1667, 0.8333, 0.381], ["Ga", 0.0, 0.0, 0.381], ["Ga", 0.1667, 0.3333, 0.381], ["Ga", 0.3333, 0.6667, 0.381], ["Ga", 0.3333, 0.1667, 0.381], ["Ga", 0.5, 0.5, 0.381], ["Ga", 0.6667, 0.8333, 0.381], ["Ga", 0.5, 0.0, 0.381], ["Ga", 0.6667, 0.3333, 0.381], ["Ga", 0.8333, 0.6667, 0.381], ["Ga", 0.8333, 0.1667, 0.381], ["N", 0.1667, 0.6667, 0.3672], ["N", 0.3333, 1.0, 0.3672], ["N", 0.1667, 0.1667, 0.3672], ["N", 0.3333, 0.5, 0.3672], ["N", 0.5, 0.8333, 0.3672], ["N", 0.5, 0.3333, 0.3672], ["N", 0.6667, 0.6667, 0.3672], ["N", 0.8333, 1.0, 0.3672], ["N", 0.6667, 0.1667, 0.3672], ["N", 0.8333, 0.5, 0.3672], ["N", 0.0, 0.8333, 0.3672], ["N", 1.0, 0.3333, 0.3672], ["H", 0.3333, 1.0, 0.3452], ["H", 0.1667, 0.1667, 0.3452], ["H", 0.3333, 0.5, 0.3452], ["H", 0.5, 0.8333, 0.3452], ["H", 0.6667, 0.6667, 0.3452], ["H", 0.6667, 0.1667, 0.3452], ["H", 0.8333, 0.5, 0.3452], ["H", 0.0, 0.8333, 0.3452], ["H", 1.0, 0.3333, 0.3452], ["Ga", 0.0032, 0.5088, 0.9984], ["Ga", 0.1653, 0.8383, 0.0009], ["Ga", 0.0043, 0.0086, 0.9988], ["Ga", 0.1705, 0.3423, 0.9986], ["Ga", 0.3368, 0.6745, 0.9999], ["Ga", 0.3378, 0.1726, 0.0022], ["Ga", 0.5041, 0.5023, 0.0004], ["Ga", 0.6698, 0.8405, 0.0012], ["Ga", 0.5044, 0.0027, 0.002], ["Ga", 0.6753, 0.3334, 0.9982], ["Ga", 0.8326, 0.6684, 0.0002], ["Ga", 0.839, 0.1687, 0.9991], ["N", 0.1678, 0.6718, 0.0139], ["N", 0.3316, 0.0027, 0.0148], ["N", 0.1707, 0.1747, 0.0138], ["N", 0.3394, 0.5075, 0.0132], ["N", 0.5018, 0.8349, 0.0151], ["N", 0.51, 0.3385, 0.0143], ["N", 0.6685, 0.6705, 0.0132], ["N", 0.839, 0.0056, 0.0143], ["N", 0.6752, 0.1711, 0.0142], ["N", 0.8362, 0.5034, 0.0134], ["N", 0.9978, 0.8375, 0.013], ["N", 0.0034, 0.3416, 0.0126], ["Ga", 0.1665, 0.6668, 0.0558], ["Ga", 0.3327, 0.0001, 0.0564], ["Ga", 0.1668, 0.1678, 0.0557], ["Ga", 0.334, 0.5009, 0.0555], ["Ga", 0.4998, 0.833, 0.0564], ["Ga", 0.5022, 0.3342, 0.056], ["Ga", 0.6668, 0.667, 0.0558], ["Ga", 0.8345, 0.0014, 0.0559], ["Ga", 0.6686, 0.168, 0.0559], ["Ga", 0.8336, 0.4996, 0.0555], ["Ga", 0.9995, 0.8343, 0.0556], ["Ga", 0.0004, 0.3346, 0.0551], ["N", 0.0, 0.5, 0.0698], ["N", 0.1667, 0.8333, 0.0698], ["N", 0.0, 0.0, 0.0698], ["N", 0.1667, 0.3333, 0.0698], ["N", 0.3333, 0.6667, 0.0698], ["N", 0.3333, 0.1667, 0.0698], ["N", 0.5, 0.5, 0.0698], ["N", 0.6667, 0.8333, 0.0698], ["N", 0.5, 0.0, 0.0698], ["N", 0.6667, 0.3333, 0.0698], ["N", 0.8333, 0.6667, 0.0698], ["N", 0.8333, 0.1667, 0.0698], ["Ga", 0.0, 0.5, 0.112], ["Ga", 0.1667, 0.8333, 0.112], ["Ga", 0.0, 0.0, 0.112], ["Ga", 0.1667, 0.3333, 0.112], ["Ga", 0.3333, 0.6667, 0.112], ["Ga", 0.3333, 0.1667, 0.112], ["Ga", 0.5, 0.5, 0.112], ["Ga", 0.6667, 0.8333, 0.112], ["Ga", 0.5, 0.0, 0.112], ["Ga", 0.6667, 0.3333, 0.112], ["Ga", 0.8333, 0.6667, 0.112], ["Ga", 0.8333, 0.1667, 0.112], ["N", 0.1667, 0.6667, 0.1258], ["N", 0.3333, 1.0, 0.1258], ["N", 0.1667, 0.1667, 0.1258], ["N", 0.3333, 0.5, 0.1258], ["N", 0.5, 0.8333, 0.1258], ["N", 0.5, 0.3333, 0.1258], ["N", 0.6667, 0.6667, 0.1258], ["N", 0.8333, 1.0, 0.1258], ["N", 0.6667, 0.1667, 0.1258], ["N", 0.8333, 0.5, 0.1258], ["N", 0.0, 0.8333, 0.1258], ["N", 1.0, 0.3333, 0.1258], ["Ga", 0.1667, 0.6667, 0.168], ["Ga", 0.3333, 1.0, 0.168], ["Ga", 0.1667, 0.1667, 0.168], ["Ga", 0.3333, 0.5, 0.168], ["Ga", 0.5, 0.8333, 0.168], ["Ga", 0.5, 0.3333, 0.168], ["Ga", 0.6667, 0.6667, 0.168], ["Ga", 0.8333, 1.0, 0.168], ["Ga", 0.6667, 0.1667, 0.168], ["Ga", 0.8333, 0.5, 0.168], ["Ga", 0.0, 0.8333, 0.168], ["Ga", 1.0, 0.3333, 0.168], ["N", 0.0, 0.5, 0.1818], ["N", 0.1667, 0.8333, 0.1818], ["N", 0.0, 0.0, 0.1818], ["N", 0.1667, 0.3333, 0.1818], ["N", 0.3333, 0.6667, 0.1818], ["N", 0.3333, 0.1667, 0.1818], ["N", 0.5, 0.5, 0.1818], ["N", 0.6667, 0.8333, 0.1818], ["N", 0.5, 0.0, 0.1818], ["N", 0.6667, 0.3333, 0.1818], ["N", 0.8333, 0.6667, 0.1818], ["N", 0.8333, 0.1667, 0.1818], ["Ga", 0.0, 0.5, 0.224], ["Ga", 0.1667, 0.8333, 0.224], ["Ga", 0.0, 0.0, 0.224], ["Ga", 0.1667, 0.3333, 0.224], ["Ga", 0.3333, 0.6667, 0.224], ["Ga", 0.3333, 0.1667, 0.224], ["Ga", 0.5, 0.5, 0.224], ["Ga", 0.6667, 0.8333, 0.224], ["Ga", 0.5, 0.0, 0.224], ["Ga", 0.6667, 0.3333, 0.224], ["Ga", 0.8333, 0.6667, 0.224], ["Ga", 0.8333, 0.1667, 0.224], ["N", 0.1667, 0.6667, 0.2378], ["N", 0.3333, 1.0, 0.2378], ["N", 0.1667, 0.1667, 0.2378], ["N", 0.3333, 0.5, 0.2378], ["N", 0.5, 0.8333, 0.2378], ["N", 0.5, 0.3333, 0.2378], ["N", 0.6667, 0.6667, 0.2378], ["N", 0.8333, 1.0, 0.2378], ["N", 0.6667, 0.1667, 0.2378], ["N", 0.8333, 0.5, 0.2378], ["N", 0.0, 0.8333, 0.2378], ["N", 1.0, 0.3333, 0.2378], ["H", 0.3333, 1.0, 0.2598], ["H", 0.1667, 0.1667, 0.2598], ["H", 0.3333, 0.5, 0.2598], ["H", 0.5, 0.8333, 0.2598], ["H", 0.6667, 0.6667, 0.2598], ["H", 0.6667, 0.1667, 0.2598], ["H", 0.8333, 0.5, 0.2598], ["H", 0.0, 0.8333, 0.2598], ["H", 1.0, 0.3333, 0.2598], ["Al", 0.9993, 0.2927, 0.6651], ["Zr", 0.5682, 0.3759, 0.8413], ["Al", 0.1034, 0.7875, 0.886], ["O", 0.1686, 0.4646, 0.7983], ["Zr", 0.066, 0.2558, 0.8147], ["O", 0.1096, 0.933, 0.6912], ["O", 0.6018, 0.6933, 0.7333], ["O", 0.6492, 0.8506, 0.6447], ["O", 0.1677, 0.5993, 0.6899], ["Al", 0.7455, 0.6886, 0.718], ["N", 0.8409, 0.4161, 0.7407], ["Zr", 0.3255, 0.4138, 0.8763], ["Zr", 0.7407, 0.6648, 0.8869], ["O", 0.3932, 0.7352, 0.7468], ["O", 0.7127, 0.063, 0.6904], ["O", 0.882, 0.1622, 0.8512], ["O", 0.3501, 0.7534, 0.8512], ["N", 0.4915, 0.0132, 0.9633], ["Zr", 0.7107, 0.9338, 0.7899], ["N", 0.2076, 0.2206, 0.7881], ["O", 0.767, 0.7444, 0.7981], ["Al", 0.342, 0.3418, 0.9463], ["Al", 0.6698, 0.391, 0.73], ["Al", 0.2918, 0.6316, 0.7164], ["N", 0.6429, 0.0348, 0.8122], ["Al", 0.2255, 0.0714, 0.8437], ["O", 0.9816, 0.2708, 0.7439], ["Al", 0.8668, 0.4833, 0.6616], ["O", 0.3148, 0.6932, 0.9604], ["N", 0.2864, 0.2354, 0.6967], ["Zr", 0.0414, 0.1806, 0.9318], ["Zr", 0.6972, 0.9356, 0.9251], ["O", 0.3905, 0.0313, 0.6895], ["N", 0.1936, 0.3664, 0.9579], ["O", 0.8886, 0.3954, 0.8509], ["O", 0.7676, 0.5615, 0.8494], ["O", 0.1403, 0.8279, 0.9598], ["O", 0.014, 0.496, 0.641], ["O", 0.131, 0.5575, 0.7408], ["O", 0.5425, 0.5624, 0.8573], ["N", 0.9299, 0.5851, 0.7972], ["O", 0.3322, 0.6791, 0.6418], ["O", 0.3127, 0.0092, 0.7543], ["N", 0.6854, 0.9861, 0.7478], ["O", 0.3674, 0.2056, 0.9624], ["Al", 0.9971, 0.5138, 0.7131], ["Al", 0.4804, 0.5046, 0.7292], ["N", 0.8218, 0.6282, 0.6473], ["O", 0.5065, 0.434, 0.8076], ["Al", 0.2429, 0.7933, 0.8324], ["N", 0.9867, 0.3473, 0.9121], ["O", 0.3301, 0.4879, 0.7066], ["Al", 0.7679, 0.2162, 0.8291], ["O", 0.4886, 0.3461, 0.7483], ["Zr", 0.9812, 0.4603, 0.7753], ["Al", 0.5099, 0.0738, 0.8258], ["Al", 0.5579, 0.8288, 0.7291], ["O", 0.6281, 0.2636, 0.8168], ["Al", 0.9018, 0.7246, 0.7833], ["Zr", 0.1298, 0.2467, 0.726], ["O", 0.0061, 0.538, 0.9571], ["Al", 0.244, 0.9141, 0.7853], ["O", 0.9016, 0.2869, 0.8009], ["Al", 0.0684, 0.0449, 0.7798], ["O", 0.0189, 0.0415, 0.9598], ["O", 0.6465, 0.4859, 0.9076], ["O", 0.5123, 0.4799, 0.9593], ["O", 0.9452, 0.6146, 0.6911], ["Al", 0.1675, 0.6485, 0.6548], ["Al", 0.3304, 0.3956, 0.6724], ["Zr", 0.8289, 0.9813, 0.6703], ["Al", 0.501, 0.1695, 0.9482], ["N", 0.0124, 0.1598, 0.6896], ["N", 0.6021, 0.2132, 0.7161], ["Al", 0.9176, 0.5598, 0.8363], ["N", 0.3125, 0.987, 0.8223], ["O", 0.6765, 0.8661, 0.9627], ["Al", 0.5461, 0.0637, 0.8948], ["Al", 0.6481, 0.6896, 0.8279], ["N", 0.3254, 0.5577, 0.902], ["Al", 0.641, 0.4987, 0.6643], ["O", 0.7032, 0.1323, 0.9137], ["O", 0.9452, 0.7191, 0.9065], ["O", 0.9944, 0.9897, 0.6452], ["N", 0.1437, 0.7986, 0.6466], ["N", 0.8461, 0.8324, 0.6935], ["Zr", 0.3303, 0.87, 0.9401], ["Al", 0.9755, 0.3275, 0.8726], ["Zr", 0.1736, 0.5222, 0.932], ["O", 0.3754, 0.4878, 0.7612], ["Al", 0.4842, 0.8206, 0.6584], ["O", 0.2485, 0.7571, 0.7945], ["O", 0.7748, 0.8319, 0.8529], ["Al", 0.3877, 0.354, 0.7801], ["N", 0.6801, 0.3437, 0.6514], ["N", 0.4726, 0.9761, 0.6449], ["N", 0.2552, 0.2592, 0.9111], ["O", 0.4613, 0.7824, 0.6956], ["O", 0.0664, 0.0784, 0.8422], ["O", 0.2742, 0.1021, 0.6444], ["Al", 0.3013, 0.9635, 0.6572], ["Al", 0.6679, 0.4864, 0.9448], ["Zr", 0.7791, 0.1812, 0.7294], ["O", 0.0628, 0.0476, 0.7412], ["O", 0.9012, 0.0329, 0.9005], ["O", 0.4941, 0.8814, 0.9048], ["O", 0.9248, 0.0538, 0.7936], ["N", 0.3709, 0.2414, 0.8593], ["O", 0.1815, 0.9716, 0.878], ["Al", 0.8177, 0.2789, 0.9353], ["O", 0.866, 0.1814, 0.9589], ["Al", 0.9735, 0.7702, 0.6689], ["O", 0.5314, 0.7271, 0.8059], ["Zr", 0.6016, 0.1487, 0.6736], ["Zr", 0.3453, 0.6356, 0.7857], ["Al", 0.9014, 0.0114, 0.8614], ["Zr", 0.3867, 0.143, 0.7226], ["Al", 0.1453, 0.0965, 0.6717], ["O", 0.6658, 0.7601, 0.9086], ["O", 0.0692, 0.8878, 0.7868], ["O", 0.8224, 0.6386, 0.9593], ["N", 0.4812, 0.4784, 0.6492], ["Al", 0.3523, 0.7245, 0.8876], ["O", 0.8902, 0.7478, 0.7438], ["N", 0.1993, 0.7227, 0.9071], ["O", 0.9145, 0.3626, 0.6875], ["Al", 0.3104, 0.1395, 0.895], ["N", 0.6357, 0.5071, 0.7057], ["O", 0.1413, 0.3617, 0.8557], ["O", 0.5832, 0.1266, 0.8606], ["Al", 0.9892, 0.6836, 0.9428], ["O", 0.1718, 0.3477, 0.6486], ["O", 0.8638, 0.1702, 0.6427], ["N", 0.6819, 0.3278, 0.9549], ["N", 0.4161, 0.0853, 0.9142], ["Al", 0.9908, 0.8969, 0.7203], ["O", 0.074, 0.7132, 0.8502]]}, "definitions": "The barrier for holes is the channel's valence edge less the insulator's, and that for electrons is the insulator's conduction edge less the channel's. By our own rule, the glass's valence edge passes over one filled level for every 20 anions, which in oxides usually puts it 0.2 to 0.7 eV under the highest, and with nitrogen can put it further. Its conduction edge passes over up to as many empty levels that are spread over fewer than ten atoms.", "run_times": ["r²SCAN and HSE06 on the channel's crystal (4 atoms): 11 s on 16 vCPUs (Intel Xeon).", "melt, quench and vibrations of the glass with PET-MAD, 6 runs (122 atoms): 2,554 to 2,665 s each on 4 vCPUs (AMD EPYC).", "r²SCAN relaxation of the glass in the DFT code, 6 runs (122 atoms): 115 to 336 s each on 16 vCPUs (AMD EPYC, Intel Xeon).", "levels of the glass in the DFT code, once with HSE06 and twice with dielectric-dependent PBE0, 6 runs (122 atoms): 195 to 319 s each on 16 vCPUs (AMD EPYC, Intel Xeon).", "melt and quench of the insulator on the channel with PET-MAD, 10 runs (305 atoms): 1,423 to 2,037 s each on 16 vCPUs (AMD EPYC).", "r²SCAN relaxation of the stack in the DFT code, 10 runs (395 atoms): 333 to 900 s each on 16 vCPUs (AMD EPYC, Intel Xeon)."]}